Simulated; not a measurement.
{"formula": "InOBr", "space_group": "Pmmn", "property": "effective masses", "method": {"name": "r²SCAN+rVV10 without spin–orbit coupling or phonons, as the bare bands' conductivity masses, averaged over each edge's carriers at 300 K", "program": "The DFT code and BoltzTraP2 26.3.1", "known_error": "In our tests against HSE06 with spin–orbit coupling, r²SCAN's mean masses were 8% off for the electrons of 12 semiconductors and 13% off for the holes of nine, which were mostly too light."}, "notes": ["The layers lie in the ab plane.", "A carrier's mass is the harmonic mean over directions.", "The distance to the next band is the least at one k-point, among the states within 0.1 eV of the edge.", "Spin–orbit coupling on its heavy atoms can change the masses markedly.", "Coordinates of k are in the reciprocal axes of the conventional cell.", "The remaining notes are on the crystal's structure and ground state.", "The gap in r²SCAN+rVV10 is typically 20 to 30% too narrow, by our tests."], "caution": "The crystal's structure or ground state is in some doubt; see the notes after the results.", "structure": {"origin_choice": 2, "cell": {"a": 3.632, "b": 4.054, "c": 8.656}, "sites": [["In", "2a", 0.25, 0.25, 0.1145], ["O", "2b", 0.25, 0.75, 0.0379], ["Br", "2b", 0.25, 0.75, 0.66]], "relaxed_in": "r²SCAN+rVV10", "starting_structure": "a calculated one from the Alexandria database"}, "values": {"electron_mass_mₑ": 0.29, "electron_masses_by_direction_mₑ": {"along a": 0.25, "along c": 0.31, "along b": 0.31}, "electron_mass_within_layers_mₑ": 0.28, "electron_density_of_states_mass_mₑ": 0.28, "effective_density_of_conduction_states_at_300_K_per_cm3": 3.8e+18, "conduction_bottom_at": "Γ", "distance_to_the_next_conduction_band_eV": 2.47, "hole_mass_mₑ": 1.2, "hole_masses_by_direction_mₑ": {"along a": 0.59, "along b": 1.6, "along c": 5.0}, "hole_mass_within_layers_mₑ": 0.86, "hole_density_of_states_mass_mₑ": 5.1, "effective_density_of_valence_states_at_300_K_per_cm3": 2.9e+20, "valence_top_at": "zone-boundary point k = (0, 0, 0.5)", "distance_to_the_next_valence_band_eV": 0.0}, "ground_state": {"method": "r²SCAN+rVV10", "program": "dft", "energy_above_hull_meV_per_atom": 0, "magnetic_order": "none"}, "notes_on_the_results": {"notes": ["The remaining notes are on the crystal's structure and ground state.", "The crystal's relaxation moved far from the starting structure.", "The crystal's relaxation began in space group P-1 with 6 atoms in the primitive cell, and ended within 0.03 Å of the higher symmetry of space group Pmmn."]}, "run_times": {"this_property": ["r²SCAN+rVV10 single point with band energies, 5 runs (6 atoms, 72 k-points): from 4 s (bands at 202 k-points) to 14 s (bands at 320 k-points) on 16 vCPUs, summing to 42 s.", "r²SCAN+rVV10 single point with band energies (6 atoms, 72 k-points, bands at 1 k-point): 7 s on 4 vCPUs (Intel Xeon).", "BoltzTraP2, band interpolation and Boltzmann transport (6 atoms, 5 bands, 747 irreducible k-points): 26 s on 4 vCPUs (AMD EPYC).", "Together these used 13 vCPU-minutes."]}}